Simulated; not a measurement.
{"formula": "Y3RuPt2", "space_group": "Cmmm", "property": "orbital make-up of the electronic states", "method": {"name": "r²SCAN, with Löwdin's projections of the states", "program": "our DFT code", "known_error": "In our tests on 61 crystals, our DFT code and VASP agreed within 0.05 eV on a centre and 1 point on a share nine times in ten, but another choice of orbitals often changes a share by 10 to 60% of itself, and typically moves a centre by 0.1 eV, or by 0.3 for an early metal's d and 0.7 for a metal's p."}, "notes": ["Our DFT code projects the states on free atoms' orbitals, made orthogonal by Löwdin's method, and our own script averages over energy, so counts and shares are approximate.", "A shell's centre is the mean energy of the middle 80% of its filled states, over all its element's atoms, and its marks are the means around their 10% and 90% points. Its count includes its share of the bonds, so a formally empty shell has one too.", "Energies are from the Fermi level, and states are counted down to −12 eV, or −17 for Y 4d. A shell may have gaps between its marks, so its centre is a mean and needn't be a level. Weight in a distant band can pull a mark far out, and the centre too.", "Densities of states are of both spins, and are converged to about 5%, except beside narrow peaks and in dips. Those at the Fermi level are averaged over about 0.1 eV, so beside a steep edge they take in its tail.", "The rest of the states lies in shells that aren't named, such as most elements' outer s, or in no orbital, as between the atoms. Most metals' empty p shells aren't projected on, so their neighbours' counts and shares take in part of that weight.", "The d shell of Y is wide enough to take in part of the neighbours' states, so its weight in the filled states and at the Fermi level can be too high.", "These states are calculated without spin–orbit coupling, which would split Pt 5d."], "values": {"filled_shells": {"Y 4d": {"electrons_per_atom": 2.0, "centre_eV": -2.78, "lower_mark_eV": -4.7, "upper_mark_eV": -0.7}, "Ru 4d": {"electrons_per_atom": 7.5, "centre_eV": -1.82, "lower_mark_eV": -3.1, "upper_mark_eV": -1.1}, "Pt 5d": {"electrons_per_atom": 9.0, "centre_eV": -3.6, "lower_mark_eV": -4.4, "upper_mark_eV": -2.2}}, "states_at_the_fermi_level_per_eV_per_atom": 0.49, "mean_states_per_eV_per_atom_in_ranges_from_the_fermi_level": {"−1.5 to 0 eV": 0.6, "−0.3 to 0 eV": 0.43, "0 to 0.3 eV": 0.54, "0 to 1.5 eV": 0.66}, "shares_at_the_fermi_level_percent": {"Y 4d": 37, "Ru 4d": 24, "Pt 5d": 16, "the rest": 23}, "states_at_the_fermi_level_per_eV_per_atom_of_its_element": {"Y 4d": 0.36, "Ru 4d": 0.71, "Pt 5d": 0.23}}, "structure": {"cell": {"a": 4.863, "b": 14.572, "c": 6.959}, "sites": [["Y", "4k", 0, 0, 0.2479], ["Y", "8n", 0, 0.3317, 0.2458], ["Ru", "4i", 0, 0.1671, 0], ["Pt", "2b", 0.5, 0, 0], ["Pt", "2c", 0.5, 0, 0.5], ["Pt", "4j", 0, 0.1655, 0.5]], "relaxed_in": "r²SCAN", "starting_structure": "a calculated one from the Alexandria database"}, "ground_state": {"method": "r²SCAN", "program": "our DFT code", "energy_above_hull_meV_per_atom": 37, "magnetic_order": "none"}, "notes_on_the_results": {"notes": ["Within 1.5 eV of the Fermi level the density of states, per eV and atom and averaged over about 0.1 eV, is highest (1.76) at −1.45 eV. It stays above half of that from −2.33 to −1.23 eV, which reaches beyond those 1.5 eV. Within 1.5 eV of the Fermi level it is lowest (0.21) at −0.45 eV."]}, "run_times": {"this_property": ["Our DFT code, r²SCAN single point with density of states (12 atoms, 320 k-points, 1,960-point k-mesh for the density of states): 84 s on 16 vCPUs (Intel Xeon)."]}}